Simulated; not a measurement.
{"material": "amorphous SiO₂/largely crystalline HfO₂ with an oxide layer of 75% Sn and 25% Tc", "family": "dipole layers between amorphous silica and largely crystalline hafnia", "design": {"dopant": "Tc", "codopant": "Sn", "share": 75}, "added_cations_1e14_per_cm2": {"Sn": 5.44, "Tc": 1.81}, "method": "Learned potentials made this structure. NEP89 quenched the two films, and PET-MAD relaxed them, and then, with every mass set to 25 u, melted the middle of the stack at 5000 K, held it at 3200 K for 4.5 ps, cooled it to 1400 K in 9 ps and then to 100 K, and relaxed it. r²SCAN at 500 eV (PAW, Γ point, dipole correction) then relaxed it for up to 12 steps, towards 0.12 eV/Å. Atoms tagged 0 stayed where the potentials put them, and those tagged 2 moved as one body. The undoped stacks' and crystalline oxides' values were calculated beforehand in the DFT code, with the same PAW files. A threshold shift is the vacuum step of a blank, which is the same stack with a layer of HfO₂, less this stack's. In trials with Tc alone, no chain of bonds joined the silica to the hafnia in 8 of 11 cells. The shift of such a cell is that of two separate faces with the oxide between them, and not of a bonded gate stack.", "check_against_measurements": "This method missed its check: for six elements, differences between mean shifts were 0.32 V off, where 0.25 was allowed and predicting no change gives 0.44. That supports a large change's direction, and not its size. The other quantities are unchecked. No measured shift was compared for Sn. No measured shift was compared for Tc.", "limits": "There is no silicon channel, gate metal or fixed charge, and the layer was put at the interface by hand. The potentials have no explicit long-range electrostatics. PET-MAD's energies favour large dipoles more than r²SCAN's do, so it probably exaggerates differences between layers. The slab's free faces can set its gap. The melt's height is fixed by an assumed volume for each oxide, which the added thickness mostly repeats.", "note": "This is one small glass. Its step scatters from glass to glass by 0.6 to 1.2 V, depending on the layer, so only the mean of many is a prediction. A state's shares are as the DFT code divides it among the atoms, and another division would give other shares.", "zero_of_the_shifts": "The blank only adds HfO₂ to HfO₂, which should shift nothing, yet its vacuum step lies 0.26 ± 0.05 V from that of the stack with no layer, for an unknown cause. So the zero of these shifts is unsure by about that much, and those from the blank were mostly more negative than the measured ones.", "threshold_shift_of_all_cells_V": {"mean": 0.016, "standard_error": 0.079, "cells": 110, "mean_from_the_stack_with_no_layer": 0.303}, "left_out_of_the_mean_because": "the gap was under 0.2 eV", "r2SCAN": {"vacuum_step_hafnia_less_silica_eV": -2.019, "slab_gap_eV": 0.03, "highest_filled_state_shares": {"O": 0.88, "Si": 0.03, "Hf": 0.0, "Sn": 0.01, "Tc": 0.08}, "lowest_empty_state_shares": {"O": 0.52, "Si": 0.01, "Hf": 0.01, "Sn": 0.03, "Tc": 0.43}, "threshold_shift_V": 0.449, "largest_force_left_eV_per_angstrom": 0.093, "dopants": {"Sn": {"effective_coordination_number": 4.63, "oxygen_bond_angstrom": 2.009, "share_of_its_oxygens_on_Si": 0.26, "share_of_its_oxygens_on_Hf": 0.43}, "Tc": {"effective_coordination_number": 3.83, "oxygen_bond_angstrom": 1.773, "share_of_its_oxygens_on_Si": 0.12, "share_of_its_oxygens_on_Hf": 0.12}}, "Si_O_Si_bridges": 44, "oxygens_on_one_Si": 8, "O_O_bonds": 1}, "structure_from_the_learned_potentials": {"cell_angstrom": [10.5, 10.5, 30.0], "elements": "O Si Si O O Si Si O O Si O O O O O O Si Si O O O O O Si O O O O O Si O O Si Si Si O O O O O Si O Si O O Si O Si O O O O O O Si Si Si O Si O Si O O O O O Si Si Si O O O O O O O Hf O O Hf Hf O Hf O Hf O O Hf O O O Hf O O Hf O Hf O O Hf O O O O Hf O O O Hf Hf O O O Hf O Hf O Hf O O O Hf O Hf O Hf O O O Hf O O Hf O O Hf O Hf O O O Hf O O O O O O O Sn Sn O Tc Tc O Sn O O O O Sn O O O O Sn O O Sn O O", "tags": "011101101001001000001100111100000101100011010011010001100011010011011000122121121211212112122221111211222212211222212111211221121211122122112122111111111111111111111111111", "positions_angstrom": [[3.617, 1.126, 7.323], [0.855, 2.6, 10.444], [7.444, 0.547, 11.549], [7.769, 0.789, 10.003], [2.63, 7.328, 5.497], [6.897, 4.74, 10.783], [2.228, 2.446, 13.28], [6.095, 4.151, 5.734], [8.241, 5.035, 18.562], [1.507, 3.139, 6.12], [9.418, 0.23, 5.951], [1.826, 8.23, 9.912], [2.141, 4.634, 5.88], [0.182, 6.115, 5.943], [6.273, 3.36, 10.174], [10.441, 2.784, 5.787], [6.279, 2.517, 5.924], [1.749, 6.162, 6.273], [7.219, 9.412, 6.802], [8.988, 1.961, 7.874], [4.435, 1.305, 9.637], [10.291, 1.394, 10.103], [2.459, 2.173, 5.223], [8.832, 9.543, 6.903], [6.656, 4.64, 12.413], [4.729, 8.163, 11.043], [0.323, 6.304, 10.84], [4.66, 8.788, 15.657], [9.32, 8.074, 6.507], [2.61, 7.685, 8.592], [4.846, 8.746, 6.264], [6.202, 2.205, 7.523], [6.778, 5.261, 6.724], [9.063, 8.568, 12.793], [9.443, 6.507, 6.879], [2.286, 2.207, 9.851], [5.919, 0.655, 12.01], [1.699, 2.822, 7.714], [9.465, 6.393, 8.51], [7.808, 2.2, 5.472], [1.133, 7.637, 11.263], [6.087, 6.112, 10.404], [3.26, 8.761, 6.04], [0.214, 3.997, 9.828], [5.09, 1.649, 5.207], [9.194, 1.832, 6.249], [3.883, 0.246, 10.379], [3.912, 8.173, 12.419], [9.324, 9.931, 8.402], [8.458, 4.996, 10.489], [3.969, 6.852, 8.906], [2.619, 8.9, 7.518], [6.53, 4.688, 8.224], [10.494, 8.541, 12.011], [4.298, 0.576, 11.955], [3.077, 2.262, 8.35], [6.088, 8.315, 7.17], [6.265, 6.781, 6.679], [9.889, 5.414, 9.839], [3.615, 1.895, 12.578], [3.602, 1.123, 5.693], [0.712, 0.906, 19.195], [8.343, 5.433, 6.38], [1.749, 6.509, 7.88], [8.115, 9.691, 12.102], [0.707, 3.195, 16.39], [5.746, 3.326, 8.601], [9.131, 0.902, 9.1], [5.239, 7.321, 9.786], [5.972, 8.356, 8.802], [3.092, 10.142, 5.19], [4.138, 3.494, 8.451], [1.59, 7.684, 18.998], [0.25, 7.91, 22.786], [0.299, 9.661, 24.741], [6.763, 9.62, 21.169], [1.665, 9.66, 23.266], [2.422, 3.937, 13.945], [6.533, 8.138, 19.015], [6.914, 2.653, 23.285], [0.522, 8.012, 20.611], [5.502, 0.908, 22.796], [10.018, 1.03, 20.692], [4.062, 6.586, 20.125], [9.505, 4.404, 24.377], [6.142, 6.085, 15.401], [8.357, 9.657, 24.807], [0.96, 4.222, 20.649], [1.221, 6.169, 16.763], [8.025, 4.403, 22.998], [5.675, 1.243, 18.512], [6.913, 6.154, 23.285], [3.1, 9.658, 24.801], [8.359, 6.157, 24.806], [1.664, 2.659, 23.264], [1.932, 1.399, 14.489], [5.379, 8.085, 20.602], [6.629, 2.776, 21.179], [2.933, 1.451, 17.918], [6.917, 9.655, 23.28], [1.608, 9.754, 21.138], [9.251, 8.842, 14.36], [5.543, 2.653, 24.757], [5.498, 4.402, 22.798], [1.663, 6.16, 23.266], [2.78, 7.91, 22.982], [9.394, 7.223, 19.649], [8.028, 7.905, 22.993], [9.504, 7.906, 24.376], [4.98, 4.839, 20.79], [6.39, 6.204, 21.182], [5.499, 7.899, 22.798], [8.358, 2.653, 24.81], [9.506, 0.906, 24.375], [5.544, 6.151, 24.757], [4.286, 2.991, 18.306], [0.248, 4.408, 22.785], [5.883, 0.874, 20.566], [0.689, 4.988, 18.885], [4.289, 9.905, 20.299], [0.301, 2.659, 24.742], [9.875, 6.206, 17.804], [9.65, 3.188, 20.518], [4.247, 4.407, 24.379], [5.543, 9.655, 24.748], [2.604, 6.025, 18.605], [1.361, 6.149, 21.203], [2.782, 0.907, 22.98], [8.077, 1.151, 19.852], [4.247, 7.906, 24.379], [3.112, 6.389, 14.993], [9.545, 9.555, 20.549], [2.604, 0.724, 20.016], [2.778, 4.412, 22.983], [0.3, 6.157, 24.743], [8.314, 8.892, 19.056], [0.253, 0.913, 22.785], [4.248, 0.906, 24.377], [9.356, 8.162, 17.388], [8.185, 2.712, 17.586], [8.03, 0.906, 22.99], [7.892, 3.27, 19.598], [3.101, 2.658, 24.793], [3.101, 6.16, 24.798], [1.076, 2.592, 12.096], [4.933, 7.348, 13.451], [8.053, 10.238, 17.306], [3.079, 4.315, 19.799], [5.82, 4.119, 19.16], [1.514, 1.42, 16.448], [7.406, 4.49, 16.714], [6.926, 1.031, 14.95], [4.519, 7.119, 15.69], [8.304, 1.969, 14.213], [3.243, 4.348, 17.206], [9.585, 9.647, 16.077], [8.224, 1.767, 12.411], [2.432, 7.49, 12.286], [9.58, 1.094, 15.05], [7.947, 3.572, 14.755], [6.663, 6.297, 13.417], [5.779, 3.16, 16.664], [0.898, 10.094, 16.605], [3.802, 9.747, 12.796], [8.244, 7.154, 12.692], [1.912, 4.633, 15.716], [4.143, 2.051, 20.271], [4.178, 6.792, 17.393], [6.879, 1.339, 16.986], [8.889, 5.64, 16.146], [1.587, 2.342, 21.15]]}, "structure_after_r2SCAN": {"cell_angstrom": [10.5, 10.5, 30.0], "elements": "O Si Si O O Si Si O O Si O O O O O O Si Si O O O O O Si O O O O O Si O O Si Si Si O O O O O Si O Si O O Si O Si O O O O O O Si Si Si O Si O Si O O O O O Si Si Si O O O O O O O Hf O O Hf Hf O Hf O Hf O O Hf O O O Hf O O Hf O Hf O O Hf O O O O Hf O O O Hf Hf O O O Hf O Hf O Hf O O O Hf O Hf O Hf O O O Hf O O Hf O O Hf O Hf O O O Hf O O O O O O O Sn Sn O Tc Tc O Sn O O O O Sn O O O O Sn O O Sn O O", "tags": "011101101001001000001100111100000101100011010011010001100011010011011000122121121211212112122221111211222212211222212111211221121211122122112122111111111111111111111111111", "positions_angstrom": [[3.617, 1.126, 7.323], [0.813, 2.624, 10.41], [7.386, 0.676, 11.49], [7.713, 0.833, 9.933], [2.63, 7.328, 5.497], [6.864, 4.781, 10.765], [2.162, 2.605, 13.227], [6.095, 4.151, 5.734], [8.004, 5.431, 18.316], [1.507, 3.139, 6.12], [9.418, 0.23, 5.951], [1.786, 8.247, 9.87], [2.141, 4.634, 5.88], [0.182, 6.115, 5.943], [6.257, 3.386, 10.177], [10.441, 2.784, 5.787], [6.279, 2.517, 5.924], [1.749, 6.162, 6.273], [7.219, 9.412, 6.802], [8.988, 1.961, 7.874], [4.402, 1.345, 9.597], [10.269, 1.39, 10.099], [2.459, 2.173, 5.223], [8.832, 9.543, 6.903], [6.572, 4.712, 12.387], [4.663, 8.254, 10.981], [0.306, 6.305, 10.842], [4.631, 9.022, 15.478], [9.32, 8.074, 6.507], [2.61, 7.685, 8.592], [4.846, 8.746, 6.264], [6.202, 2.205, 7.523], [6.778, 5.261, 6.724], [8.998, 8.678, 12.688], [9.443, 6.507, 6.879], [2.256, 2.251, 9.845], [5.86, 0.768, 11.964], [1.699, 2.822, 7.714], [9.465, 6.393, 8.51], [7.808, 2.2, 5.472], [1.07, 7.68, 11.212], [6.063, 6.163, 10.412], [3.26, 8.761, 6.04], [0.151, 4.002, 9.779], [5.09, 1.649, 5.207], [9.194, 1.832, 6.249], [3.826, 0.334, 10.37], [3.832, 8.28, 12.344], [9.324, 9.931, 8.402], [8.43, 5.041, 10.508], [3.969, 6.852, 8.906], [2.619, 8.9, 7.518], [6.53, 4.688, 8.224], [10.406, 8.606, 11.874], [4.242, 0.682, 11.946], [3.077, 2.262, 8.35], [6.088, 8.315, 7.17], [6.265, 6.781, 6.679], [9.862, 5.427, 9.837], [3.545, 1.999, 12.553], [3.602, 1.123, 5.693], [0.478, 1.4, 18.863], [8.343, 5.433, 6.38], [1.749, 6.509, 7.88], [8.056, 9.832, 12.064], [0.459, 3.557, 16.174], [5.746, 3.326, 8.601], [9.113, 0.902, 9.091], [5.215, 7.356, 9.784], [5.972, 8.356, 8.802], [3.092, 10.142, 5.19], [4.138, 3.494, 8.451], [1.281, 8.049, 18.693], [-0.038, 8.326, 22.524], [0.011, 10.078, 24.478], [6.52, 10.01, 20.89], [1.377, 10.076, 23.004], [2.356, 4.144, 13.79], [6.228, 8.493, 18.754], [6.626, 3.069, 23.022], [0.253, 8.415, 20.326], [5.214, 1.324, 22.534], [9.804, 1.437, 20.394], [3.777, 6.999, 19.884], [9.218, 4.82, 24.114], [5.994, 6.268, 15.308], [8.07, 10.074, 24.544], [0.728, 4.634, 20.392], [0.988, 6.492, 16.481], [7.737, 4.819, 22.735], [5.436, 1.604, 18.274], [6.626, 6.57, 23.022], [2.812, 10.074, 24.538], [8.072, 6.573, 24.544], [1.377, 3.075, 23.001], [1.859, 1.652, 14.498], [5.094, 8.482, 20.336], [6.368, 3.204, 20.933], [2.733, 1.818, 17.716], [6.629, 10.071, 23.017], [1.304, 10.208, 20.856], [9.259, 8.933, 14.242], [5.256, 3.069, 24.494], [5.21, 4.819, 22.536], [1.376, 6.576, 23.003], [2.492, 8.326, 22.72], [9.136, 7.585, 19.421], [7.74, 8.321, 22.73], [9.216, 8.322, 24.114], [4.705, 5.235, 20.53], [6.11, 6.609, 20.931], [5.212, 8.315, 22.535], [8.07, 3.069, 24.547], [9.218, 1.323, 24.112], [5.256, 6.568, 24.494], [4.089, 3.362, 18.034], [-0.04, 4.825, 22.522], [5.652, 1.281, 20.314], [0.436, 5.366, 18.638], [4.034, 10.318, 20.061], [0.013, 3.075, 24.479], [9.659, 6.577, 17.519], [9.419, 3.592, 20.278], [3.959, 4.823, 24.116], [5.255, 10.072, 24.485], [2.355, 6.412, 18.346], [1.098, 6.567, 20.941], [2.494, 1.324, 22.718], [7.824, 1.592, 19.624], [3.959, 8.322, 24.116], [2.95, 6.665, 14.828], [9.31, 9.975, 20.204], [2.386, 1.156, 19.76], [2.49, 4.828, 22.72], [0.012, 6.573, 24.48], [8.025, 9.215, 18.814], [-0.035, 1.329, 22.522], [3.96, 1.322, 24.114], [9.061, 8.491, 17.146], [7.965, 3.079, 17.382], [7.743, 1.322, 22.727], [7.661, 3.682, 19.381], [2.813, 3.075, 24.53], [2.813, 6.576, 24.535], [1.004, 2.683, 12.055], [4.88, 7.459, 13.355], [7.813, 10.572, 17.128], [2.818, 4.725, 19.578], [5.57, 4.528, 18.917], [1.18, 1.754, 16.378], [7.198, 4.831, 16.507], [6.642, 1.463, 14.768], [4.389, 7.365, 15.505], [8.072, 2.341, 14.03], [3.004, 4.699, 16.992], [9.33, 9.988, 15.85], [8.171, 1.945, 12.254], [2.359, 7.585, 12.247], [9.317, 1.375, 14.919], [7.732, 3.938, 14.58], [6.616, 6.392, 13.346], [5.568, 3.523, 16.461], [0.606, 10.418, 16.493], [3.729, 9.844, 12.747], [8.147, 7.282, 12.585], [1.718, 4.938, 15.476], [3.92, 2.471, 20.036], [3.983, 7.122, 17.22], [6.683, 1.682, 16.782], [8.688, 5.955, 15.881], [1.327, 2.73, 20.89]]}, "run_times": ["melt and quench of 2 cells with the learned potential PET-MAD, 64 runs (171 atoms): 4,347 to 7,940 s each on 4 vCPUs (AMD EPYC).", "r²SCAN relaxation, 126 runs (171 atoms): 133 to 1,594 s each on 16 vCPUs (AMD EPYC, Intel Xeon).", "HSE06 single point, 4 runs (171 atoms): 742 to 1,314 s each on 16 vCPUs (AMD EPYC)."]}